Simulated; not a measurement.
{"formula": "Pb3O4", "space_group": "P4_2/mbc", "property": "core-level shift in X-ray photoemission", "of": {"line": "Pb 4f", "reference": "lead, in space group 225"}, "method": {"name": "r²SCAN without spin–orbit coupling, with a core electron taken out of one atom in a supercell of 56 atoms, and the valence electrons relaxed (ΔSCF). Our own script subtracts the reference crystal's result", "program": "VASP 6.6.1, with our DFT code and pydefect 0.10.1 for a charged supercell's images", "known_error": "In our tests on 16 lines of oxides with a gap, 11 shifts were 0.4 to 1.5 eV above the measured ones, by 1.1 on average, and the others, which were Ti's and those of the narrow-gap Bi₂O₂Se, were up to 0.8 below them."}, "notes": ["The hole leaves the supercell charged. The screening part includes a correction of +0.39 eV for its periodic images, with the electrons' permittivity of 5.2 to 5.3 that our DFT code gives in r²SCAN.", "Counted from the valence band's top, as the known error's measurements of such crystals are too, a shift tells as much of that top as of the atom's charge. Counted from the Fermi level, as most spectra are, the line would lie higher by up to that top's real distance from the conduction band. The top is r²SCAN's, whose error differs between kinds of state, so a small shift between two crystals with unlike tops may be the functional's.", "The sites of Pb are numbered as the structure lists them, and a value without a site is the mean over its atoms.", "A positive shift is a higher binding energy than the reference's. The initial-state part is from the level's depth in the ground state, and the screening part is positive where the hole is screened less well than in the reference. Satellites, vibrations and surfaces are left out.", "The level's depth is from the crystal's own cell, and the screening part from two runs of the supercell with the same settings, with the hole and without. There the hole's atom is a species of its own, and the others may have softer PAW files.", "The reference was calculated at its measured structure.", "The remaining notes are on the crystal's structure and ground state.", "The gap in r²SCAN is typically 20 to 30% too narrow, by our tests."], "structure": {"cell": {"a": 8.903, "c": 6.629}, "sites": [["Pb", "4d", 0, 0.5, 0.25], ["Pb", "8h", 0.1453, 0.1641, 0], ["O", "8g", 0.329, 0.829, 0.25], ["O", "8h", 0.0946, 0.6341, 0]], "relaxed_in": "r²SCAN", "starting_structure": "a measured one from the Crystallography Open Database"}, "values": {"binding_energy_from_the_valence_band_top_eV": 136.32, "binding_energy_shift_eV": -0.58, "initial_state_part_eV": -1.99, "screening_part_eV": 1.41, "binding_energy_from_the_valence_band_top_by_site_eV": {"Pb1": 136.21, "Pb2": 136.38}, "binding_energy_shift_by_site_eV": {"Pb1": -0.69, "Pb2": -0.52}, "initial_state_part_by_site_eV": {"Pb1": -1.93, "Pb2": -2.01}, "screening_part_by_site_eV": {"Pb1": 1.24, "Pb2": 1.49}, "counted_from": "the valence band's top", "reference_counted_from": "the Fermi level"}, "ground_state": {"method": "r²SCAN", "program": "our DFT code", "energy_above_hull_meV_per_atom": 0, "magnetic_order": "none"}, "notes_on_the_results": {"notes": ["The remaining notes are on the crystal's structure and ground state.", "The crystal's relaxation began in space group Pbam with 28 atoms in the primitive cell, and ended within 0.03 Å of the higher symmetry of space group P4_2/mbc."]}, "run_times": {"this_property": ["Our DFT code, r²SCAN DFPT permittivity and Born charges with their ground state (28 atoms, 54 k-points, 54-point k-mesh for the density and further k-points of its own for the field's response): 56 s on 16 vCPUs (AMD EPYC).", "pydefect, image-charge correction: 1 s on 4 vCPUs (AMD EPYC).", "Its runs, timed or not, include those on its reference."]}}